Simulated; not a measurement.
{"formula": "K3CeY2Se6", "space_group": "C2/m", "property": "band gap and magnetic moments under pressure", "method": {"name": "r²SCAN+rVV10, from cells of slightly less and more volume with the shape and atoms relaxed, at 0 K", "program": "dft", "known_error": "In our tests of r²SCAN on nine mostly stiff crystals without moments, the gap's dE/d ln V was on average 1.0 eV from the measured one and its dE/dP 7 meV per GPa, though a soft crystal's error per GPa can be many times that, and those tests say nothing of a magnet's slopes."}, "notes": ["The remaining notes are on the crystal's structure and ground state.", "r²SCAN leaves the 4f electron of trivalent Ce at the Fermi level, which can make an insulator a metal. A partly filled 4f shell has several states in r²SCAN, and a calculation can end in one that is up to 0.1 eV per atom above the lowest.", "r²SCAN+rVV10 can choose the wrong magnetic order, or give one to a crystal that really has none."], "caution": "The crystal's structure or ground state is in some doubt; see the notes after the results.", "values": {"gap_slope_with_pressure_meV_per_GPa": -99.8, "gap_slope_with_log_volume_eV": 3.99, "least_direct_gap_slope_with_log_volume_eV": 3.97, "log_moment_slope_with_log_volume": 0.09, "hydrostatic_bulk_modulus_GPa": 40.0}, "structure": {"cell": {"a": 7.346, "b": 12.726, "c": 7.938, "beta": 107.99}, "sites": [["K", "2a", 0, 0, 0], ["K", "4g", 0, 0.3353, 0], ["Ce", "2d", 0, 0.5, 0.5], ["Y", "4h", 0, 0.1669, 0.5], ["Se", "4i", 0.2273, 0, 0.7095], ["Se", "8j", 0.2413, 0.3288, 0.7099]], "relaxed_in": "r²SCAN+rVV10", "starting_structure": "a calculated one from the Alexandria database"}, "ground_state": {"method": "r²SCAN+rVV10", "program": "dft", "energy_above_hull_meV_per_atom": 4, "band_gap_eV": 0.92, "magnetic_order": "ferromagnetic", "kind_of_order_is_decided_in_this_method": false}, "notes_on_the_results": {"notes": ["With 2% less and more volume (steps of 0.02 in ln V), and the shape and atoms relaxed, in the same magnetic order, the pressure changes by +0.84 and −0.76 GPa, which is a bulk modulus of 40.0 GPa. Each 1% of volume changes a by 0.29%, b by 0.29% and c by 0.41%, and the angles too.", "The r²SCAN+rVV10 gap changes by −81 meV when squeezed and by +79 meV when stretched, so dE/d ln V is 3.99 eV and dE/dP is −99.8 meV per GPa.", "The gap stays direct, so the least direct gap has nearly the same slope.", "The integral of the spin density's size, which is 0.10 μB per atom, changes by −0.17% when squeezed and by +0.18% when stretched, so d ln m/d ln V is 0.09. The net moment doesn't change.", "The remaining notes are on the crystal's structure and ground state.", "The magnetic order is undecided, since the lowest states are too close to rank with confidence. The spins lie 7.3 Å or more apart and hardly couple, so they would be paramagnetic at all but the lowest temperatures.", "Beside the open 4f shell of trivalent Ce, the gap in r²SCAN+rVV10 usually opens at the 4f levels, and one of this size was typically a third of HSE06's in our tests."]}, "run_times": {"this_property": ["r²SCAN+rVV10 relaxation in a fixed cell, 7 runs (12 atoms, 108 k-points, spin-polarised): from 69 s (1 step) to 3.5 min (4 steps) on 16 vCPUs (Intel Xeon), summing to 17 min.", "r²SCAN+rVV10 single point with band energies, 3 runs (12 atoms, 108 k-points, bands at 25 k-points, spin-polarised): 48 to 68 s each on 16 vCPUs (Intel Xeon), summing to 3.0 min.", "Together these used 5.3 vCPU-hours."]}}